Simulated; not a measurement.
{"formula": "Zr4Pt", "space_group": "I4/mmm", "property": "orbital make-up of the electronic states", "method": {"name": "r²SCAN, with Löwdin's projections of the states", "program": "our DFT code", "known_error": "In our tests on 61 crystals, our DFT code and VASP agreed within 0.05 eV on a centre and 1 point on a share nine times in ten, but another choice of orbitals often changes a share by 10 to 60% of itself, and typically moves a centre by 0.1 eV, or by 0.3 for an early metal's d and 0.7 for a metal's p."}, "notes": ["Our DFT code projects the states on free atoms' orbitals, made orthogonal by Löwdin's method, and our own script averages over energy, so counts and shares are approximate.", "A shell's centre is the mean energy of the middle 80% of its filled states, over all its element's atoms, and its marks are the means around their 10% and 90% points. Its count includes its share of the bonds, so a formally empty shell has one too.", "Energies are from the Fermi level, and states are counted down to −12 eV, or −17 for Zr 4d. A shell may have gaps between its marks, so its centre is a mean and needn't be a level. Weight in a distant band can pull a mark far out, and the centre too.", "Densities of states are of both spins, and are converged to about 5%, except beside narrow peaks and in dips. Those at the Fermi level are averaged over about 0.1 eV, so beside a steep edge they take in its tail.", "The rest of the states lies in shells that aren't named, such as most elements' outer s, or in no orbital, as between the atoms. Most metals' empty p shells aren't projected on, so their neighbours' counts and shares take in part of that weight.", "These states are calculated without spin–orbit coupling, which would split Pt 5d.", "The remaining notes are on the crystal's structure and ground state.", "Another structure of this formula, one from Alexandria in space group I4/m, lies 6 meV per atom below the crystal."], "values": {"filled_shells": {"Zr 4d": {"electrons_per_atom": 3.1, "centre_eV": -1.61, "lower_mark_eV": -4.2, "upper_mark_eV": -0.3}, "Pt 5d": {"electrons_per_atom": 8.9, "centre_eV": -4.12, "lower_mark_eV": -5.0, "upper_mark_eV": -2.2}}, "states_at_the_fermi_level_per_eV_per_atom": 0.96, "mean_states_per_eV_per_atom_in_ranges_from_the_fermi_level": {"−1.5 to 0 eV": 1.09, "−0.3 to 0 eV": 0.92, "0 to 0.3 eV": 1.21, "0 to 1.5 eV": 1.14}, "shares_at_the_fermi_level_percent": {"Zr 4d": 81, "Pt 5d": 4, "the rest": 15}, "states_at_the_fermi_level_per_eV_per_atom_of_its_element": {"Zr 4d": 0.98, "Pt 5d": 0.19}}, "structure": {"cell": {"a": 3.341, "c": 19.04}, "sites": [["Zr", "4e", 0, 0, 0.1941], ["Zr", "4e", 0, 0, 0.4136], ["Pt", "2a", 0, 0, 0]], "relaxed_in": "r²SCAN", "starting_structure": "a guess, made by putting other elements into another crystal's structure, and relaxing or resizing it with learned potentials"}, "ground_state": {"method": "r²SCAN", "program": "our DFT code", "energy_above_hull_meV_per_atom": 71, "magnetic_order": "none"}, "notes_on_the_results": {"notes": ["Within 1.5 eV of the Fermi level the density of states, per eV and atom and averaged over about 0.1 eV, is highest (1.71) at −0.90 eV. It stays above half of that from −1.68 to −0.63 eV, which reaches beyond those 1.5 eV. Within 1.5 eV of the Fermi level it is lowest (0.80) at −0.50 eV."]}, "run_times": {"this_property": ["Our DFT code, r²SCAN single point with density of states (5 atoms, 11×11×11 k-mesh, 20×20×20 k-mesh for the density of states): 29 s on 16 vCPUs (Intel Xeon)."]}}